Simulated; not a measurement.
{"formula": "Ti4SiC2", "space_group": "Cmcm", "property": "surface energy and work function", "of": {"face": "(1 0 0)", "termination": "Ti4SiC2, with Ti4SiC2 at 1.57 Å beneath it as cut"}, "method": {"name": "r²SCAN on a slab", "program": "dft", "known_error": "In our r²SCAN tests, work functions were 0.2 eV too low on average and up to 0.7 (37 faces of 16 crystals), and five elements' mean surface energies within 21% of measurement; compounds' are untested."}, "notes": ["The surface stress is rough: in our test on one face of a metal, it went from 0.8 to 1.9 N/m with the mesh and the thickness.", "The slab is bare and stoichiometric. A learned potential (PET-OMat) chose its cut and starting positions, from which r²SCAN relaxed it. A reconstruction may have been missed, and no other thickness was tried."], "values": {"surface_energy_J_per_m2": 2.94, "work_function_eV": 3.39, "tensile_surface_stress_averaged_over_directions_N_per_m": 2.2, "outer_atoms_move_out_from_slab_middle_A": {"Ti": {"least": -0.27, "greatest": 0.09}, "Si": 0.17, "C": -0.11}}, "structure": {"cell": {"a": 3.14, "b": 10.388, "c": 10.898}, "sites": [["Ti", "4a", 0, 0, 0], ["Ti", "4c", 0, 0.4197, 0.25], ["Ti", "8f", 0, 0.2623, 0.6062], ["Si", "4c", 0, 0.1097, 0.25], ["C", "8f", 0, 0.365, 0.0606]], "relaxed_in": "r²SCAN", "starting_structure": "a calculated one from the Alexandria database", "slab": {"atoms": 98, "thickness_A": 11.0, "surface_cell": {"a": 10.39, "b": 10.9, "gamma": 90.0}}}, "ground_state": {"method": "r²SCAN", "program": "dft", "energy_above_hull_meV_per_atom": 47, "magnetic_order": "none"}, "notes_on_the_results": {"notes": ["The cut breaks 38.9 Ti–Ti (2.81 to 3.25 Å), 14.1 Ti–C (2.11 to 2.21 Å) and 10.6 Ti–Si (2.52 to 2.59 Å) bonds per nm², for the two new faces together."]}, "run_times": {"this_property": ["The learned potential PET-OMat, first guess at the structure, which DFT may not use (14 atoms): 12 s on 4 vCPUs (AMD EPYC).", "The learned potential PET-OMat, screening and relaxations of candidate slabs, 3 runs (at most 112 atoms): from 39 s (1 face) to 2.9 min (13 faces) on 16 vCPUs, summing to 4.4 min.", "r²SCAN relaxation in a fixed cell (70 atoms, 24 k-points, cell with vacuum, 5 steps): 1.7 min on 16 vCPUs (AMD EPYC).", "r²SCAN single point (70 atoms, 40 k-points, cell with vacuum): 69 s on 16 vCPUs (AMD EPYC).", "r²SCAN single point, 2 runs (14 atoms): 42 s (1,120 k-points) and 51 s (1,080 k-points) on 4 vCPUs.", "r²SCAN relaxation in a fixed cell, 2 runs (cell with vacuum, 5 steps): 24 s (14 atoms, 84 k-points) and 72 s (98 atoms, 16 k-points) on 16 vCPUs (AMD EPYC).", "r²SCAN single point, 3 runs: from 25 s (14 atoms, 180 k-points, cell with vacuum) to 77 s (98 atoms, 30 k-points, cell with vacuum) on 16 vCPUs (AMD EPYC), summing to 2.8 min.", "Together these used 3.2 vCPU-hours.", "These runs were for 3 cuts of its faces together."]}}